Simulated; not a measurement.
{"formula": "LaTeCl", "space_group": "P4/nmm", "property": "spin–orbit splittings at the band edges", "method": {"name": "r²SCAN with spin–orbit coupling", "program": "dft", "known_error": "In our tests on 11 semiconductors with no atom heavier than tellurium, r²SCAN's split-off energies were typically 5% under the measured ones (in Carrier and Wei, arXiv:cond-mat/0403409), while its gaps are usually too narrow, and its spin splittings have had only one test against measurement (Sakano et al., arXiv:1205.3005)."}, "notes": ["The bands, and so the gap, were made self-consistent with spin–orbit coupling, with no atom moved.", "The crystal has an inversion, which with time reversal keeps every level twofold, so no band's spins are split.", "The remaining notes are on the crystal's structure and ground state.", "With spin–orbit coupling a gap in r²SCAN+rVV10 is usually too narrow, so it needn't be nearer the real one than the gap without."], "caution": "The crystal's structure or ground state is in some doubt; see the notes after the results.", "structure": {"origin_choice": 2, "cell": {"a": 4.535, "c": 8.274}, "sites": [["La", "2c", 0.25, 0.25, 0.241], ["Te", "2c", 0.25, 0.25, 0.6389], ["Cl", "2a", 0.75, 0.25, 0]], "relaxed_in": "r²SCAN+rVV10", "starting_structure": "a calculated one from the Materials Project"}, "values": {"r²SCAN_gap_without_the_coupling_eV": 0.93, "r²SCAN_gap_with_the_coupling_eV": 0.69, "valence_top_at": "Γ", "conduction_bottom_at": "Γ", "valence_split_off_energy_eV": 0.84, "valence_spin_splitting_meV": 0, "valence_spin_splitting_coefficient_α_eV_Å": 0, "conduction_spin_splitting_meV": 0, "conduction_spin_splitting_coefficient_α_eV_Å": 0}, "ground_state": {"method": "r²SCAN+rVV10", "program": "dft", "energy_above_hull_meV_per_atom": 0, "magnetic_order": "none"}, "notes_on_the_results": {"notes": ["Without the coupling, the valence edge at Γ has three levels within 77 meV. With it, the second pair of levels there lies 52 meV lower than the first, and the third 871 meV lower. That fits one threefold level which the crystal field has split, with a split-off energy of 843 meV, though the levels' orbitals weren't examined.", "Without the coupling, the conduction edge isn't a threefold level that lies clear of the other bands, so it gets no split-off energy.", "The remaining notes are on the crystal's structure and ground state.", "At its size, the gap in r²SCAN+rVV10 is typically 20 to 40% too narrow, by our tests, and can be under half the real one."]}, "run_times": {"this_property": ["r²SCAN single point, 2 runs (6 atoms): 6 s (75 k-points) and 10 s (216 k-points) on 4 vCPUs (AMD EPYC).", "r²SCAN single point with band energies, 2 runs (6 atoms, 128 k-points): 3 s (bands at 3 k-points) and 19 s (bands at 91 k-points) on 4 vCPUs (AMD EPYC).", "r²SCAN+SOC single point with band energies (6 atoms, 100 k-points, with a search for the band edges): 45 s on 16 vCPUs (Intel Xeon).", "Together these used 15 vCPU-minutes."]}}